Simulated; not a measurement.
{"formula": "Ba2InSbS5", "space_group": "Cmc2_1", "property": "band gap", "method": {"name": "HSE06, without phonons or spin–orbit coupling, but for the values that name the coupling", "program": "dft", "known_error": "In our tests on 150 semiconductors to which it gave 1 to 4 eV, HSE06 missed the measured gap by 0.3 eV on average, and was up to about 1 eV too narrow in ionic ones."}, "notes": ["HSE06's band edges were sought on its k-mesh, at points where the ground state's bands lie at or near their edges, and where its own levels pointed to a narrower gap. So a place that symmetry doesn't fix is usually taken from those bands, and is only rough.", "The change that spin–orbit coupling makes to the gap is from HSE06 made self-consistent with it.", "In our tests on 16 gaps under 4 eV, HSE06 with the coupling was 0.2 eV narrower than measured on average, and it can be 1 eV narrower in an ionic crystal.", "Coordinates of k are in the reciprocal axes of the conventional cell."], "values": {"band_gap_eV": 1.93, "gap_type": "indirect", "valence_top_at": "near k = (0.28, 0.94, 0.02)", "conduction_bottom_at": "near k = (0, 1, 0.15)", "least_direct_gap_eV": 2.48, "least_direct_gap_at": "zone-boundary point k = (0, 1, 0)", "band_gap_with_spin_orbit_eV": 1.88, "least_direct_gap_with_spin_orbit_eV": 2.44}, "structure": {"cell": {"a": 4.148, "b": 18.252, "c": 12.728}, "sites": [["Ba", "4a", 0, 0.1127, 0], ["Ba", "4a", 0, 0.131, 0.3808], ["In", "4a", 0, 0.4413, 0.2404], ["Sb", "4a", 0, 0.2189, 0.6664], ["S", "4a", 0, 0.0419, 0.6339], ["S", "4a", 0, 0.2833, 0.0289], ["S", "4a", 0, 0.3131, 0.3197], ["S", "4a", 0, 0.3528, 0.6877], ["S", "4a", 0, 0.4959, 0.909]], "relaxed_in": "r²SCAN+rVV10", "starting_structure": "a calculated one from the Alexandria database"}, "ground_state": {"method": "r²SCAN+rVV10", "program": "dft", "energy_above_hull_meV_per_atom": 10, "band_gap_eV": 1.48, "band_gap_with_spin_orbit_eV": 1.47, "magnetic_order": "none"}, "run_times": {"this_property": ["HSE06 single point with band energies (18 atoms, 60 k-points, bands at 5 k-points): 58 s on 32 vCPUs (AMD EPYC).", "HSE06 single point with band energies (18 atoms, 10 k-points, bands at 3 k-points): 41 s on 16 vCPUs (AMD EPYC).", "HSE06+SOC single point with band energies (18 atoms, 10 k-points, bands at 3 k-points): 2.9 min on 32 vCPUs (AMD EPYC).", "Together these used 2.2 vCPU-hours."]}}